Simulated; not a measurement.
{"film": "amorphous In–Ga–Zn oxide (In:Ga:Zn = 2:3:1)", "defect": "an oxygen vacancy", "method": "Plane-wave PAW DFT in VASP 6.6.1, with the potentials In_d, Ga_d_GW, Zn, O and H, at 450 eV, in a periodic amorphous cell of about 72 metal atoms, made self-consistent at the one k-point (¼, ¼, ¼). Each run begins with a rough one in PBEsol, which in a charged cell gives a BRMIX warning, as it starts from neutral atoms. Every run is a single point at a structure that r²SCAN relaxed in our DFT code, in a cell that a learned potential had quenched. A defect's structure is a minimum from a search about one site. It needn't be the lowest there, nor its charge the stable one. The cell has one defect for about 100 O, and a uniform background cancels any charge. Its O are matched to the perfect film's by the least movement, which also names any vacant site, and a distance from the defect is from the nearest of that site and its H. r²SCAN and LAK are meta-GGAs, and HSE06 is a screened hybrid. A hyperfine coupling, as ESR or ENDOR sees it, is between the cell's one unpaired electron and a nucleus, with the atoms at rest, scalar relativity and no spin–orbit coupling. It has an isotropic (Fermi contact) part and a dipolar one, and its principal values include both. The core's polarisation is included for O, and left out for the metals. The nuclear g-factors are 5.586 for ¹H, −0.758 for ¹⁷O, 1.231 for ¹¹⁵In, 1.344 for ⁶⁹Ga and 0.350 for ⁶⁷Zn, from PySCF's table. An atom's spin is that within its own sphere, so the atoms' spins add up to less than one, and H's small sphere holds only about 37% of a neutral H atom's. The spread is the share of the atoms over which the spin lies, by the participation ratio of their spins' sizes. The pattern's standard deviation is that in field of all the ESR lines together, resolved splittings included, from the couplings of all the cell's In, Ga and H, taken as those isotopes, over all directions, at a g of 2 and in a much greater field. It isn't one line's width, and where one nucleus gives most of it, ESR may see separate lines. In, Ga and Zn count as bonded to O within 2.65, 2.35 and 2.5 Å, and to H within 2.45, 2.2 and 2.25, and H to O within 1.3.", "film's_making": "The film is modelled by 8 cubic, periodic and stoichiometric cells of 174 atoms, with no surface and no hydrogen of their own. A learned potential cooled each from a melt, at 10 K/ps from 1,900 to 700 K, at no pressure. r²SCAN relaxed the cells to zero pressure, though a cube keeps a shear stress of about 1 GPa, and aged them: it put a vacancy (neutral, and +2) or a proton at each O, or a hydride beside each metal atom, relaxed, undid that and relaxed again, and kept any form that was over 0.04 eV lower with no O–O or metal–metal bond. A wider search can still find lower ones. A sputtered or ALD film isn't made so, and its structure may differ.", "known_errors": "Such a form is almost never the stable one, and many sites have none. Of about 2,100, 99% lay over the mean of the two neighbouring charges in HSE06, and a neutral H atom by 1.7 to 3.2 eV. In eight small radicals in r²SCAN, each element's largest principal values were on average within 3% of those of PySCF with all electrons. In another, whose spin lies in a p orbital of O, r²SCAN's isotropic part there was 50% too large, and HSE06's 4%. At a Zn with spin in its d shell, the core's term that is left out can exceed the isotropic coupling. In six defects' cells in r²SCAN, four k-points moved the largest isotropic coupling by at most 3%, though in three the gap closed, so a larger cell, which wasn't tried, might not hold the electron so. LAK's and HSE06's values are at r²SCAN's structure, and would differ at their own. No second code has repeated a film.", "lab_check": "Against the largest principal values at ten nuclei, of interstitial Zn in ZnSe, H in CaF₂, muonium in MgO and the radicals ZnH, GaO and InO, HSE06's median miss was 5%, with eight within 30%, which passes our bars of 15% and three quarters. r²SCAN's was 5%, and LAK's 6%. But the only Ga and In among them, in GaO and InO, were 46 and 68% too small in HSE06, 30 and 44% in r²SCAN, and 10 and 12% in LAK. We found no measured coupling of a vacancy, or in a film.", "series": "Hyperfine couplings: oxygen vacancies in amorphous In–Ga–Zn oxide (In:Ga:Zn = 2:3:1)", "cell": {"name": "cell 3, site 127", "atoms_with_no_defect": "In24 Ga36 Zn12 O102", "side_Å": 12.95, "film's_density_g/cm³": 5.81}, "charge": "+1", "metals_about_the_vacant_site_in_the_perfect_film": "InGa2Zn", "atoms_within_4_Å_of_the_defect_or_described_below,_by_their_numbers_in_this_cell,_xyz_in_Å": "the vacant site: 0.00 0.00 0.00; Ga 44: -1.56 -0.01 -0.85; Ga 37: 0.12 1.98 1.14; In 4: 1.34 -1.25 -1.39; O 92: -1.19 2.00 -0.16; O 126: -0.26 0.84 2.49; O 158: -2.66 0.17 0.70; Zn 67: -0.81 -1.01 2.50; O 86: 0.27 -2.84 -0.50; O 153: 2.47 0.52 -1.64; O 75: 1.73 2.57 0.40; O 143: -2.47 -1.60 -1.19; O 87: 0.00 -1.11 -3.05; O 74: 0.79 -2.10 2.34; O 171: -1.94 1.02 -2.44; O 103: 2.69 -1.99 0.14; Ga 29: 2.00 2.33 -1.49; O 166: 0.50 2.29 -2.51; Ga 50: -1.14 2.81 -1.88; Ga 24: 1.36 -3.22 0.95; Ga 46: -3.33 1.93 0.53; O 119: -2.24 -2.24 2.43; In 12: -3.46 -1.86 0.73; Ga 56: 0.69 -2.49 -4.08", "electrons": "one more than O²⁻, OH⁻, H⁻ and H₂ need", "spin's_spread": {"r²SCAN": 0.043, "LAK": 0.043, "HSE06": 0.037}, "atom_with_the_most_spin_in_its_sphere": {"r²SCAN": "Ga 44", "LAK": "Ga 44", "HSE06": "Ga 44"}, "nuclei,_which_are_any_H_and_the_atoms_with_the_most_spin_or_contact_density": [{"nucleus": "⁶⁹Ga of atom 44", "neighbours": "O at 1.86, 1.91, 1.93 and 2.16 Å; nearest metal Ga at 2.96 Å", "from_the_defect_Å": 1.78, "in_the_perfect_film": "O at 1.83, 1.88, 1.88 and 1.88 Å; nearest metal Ga at 3.01 Å", "moved_from_there_Å": 0.11, "spin_in_s,_p_and_d": {"r²SCAN": "0.082 0.092 0.009", "LAK": "0.084 0.092 0.008", "HSE06": "0.085 0.094 0.011"}, "isotropic_coupling_MHz": {"r²SCAN": 1574, "LAK": 1633, "HSE06": 1603}, "principal_values_MHz": {"r²SCAN": [1514, 1515, 1693], "LAK": [1568, 1568, 1762], "HSE06": [1541, 1542, 1726]}}, {"nucleus": "¹¹⁵In of atom 4", "neighbours": "O at 2.11, 2.12, 2.14, 2.17 and 2.27 Å; nearest metal Ga at 3.04 Å", "from_the_defect_Å": 2.3, "in_the_perfect_film": "O at 2.12, 2.12, 2.14, 2.14, 2.22 and 2.36 Å; nearest metal Ga at 3.06 Å", "moved_from_there_Å": 0.16, "spin_in_s,_p_and_d": {"r²SCAN": "0.023 0.026 0.011", "LAK": "0.020 0.027 0.011", "HSE06": "0.026 0.028 0.012"}, "isotropic_coupling_MHz": {"r²SCAN": 684, "LAK": 580, "HSE06": 714}, "principal_values_MHz": {"r²SCAN": [647, 649, 754], "LAK": [542, 543, 655], "HSE06": [675, 677, 791]}}, {"nucleus": "¹⁷O of atom 143", "neighbours_(and_how_many_O_each_metal_has)": "Ga at 1.86 Å (4 O), In at 2.13 Å (6 O), In at 2.18 Å (5 O)", "from_the_defect_Å": 3.17, "in_the_perfect_film": "Ga at 1.83 Å (4 O), In at 2.11 Å (6 O), In at 2.19 Å (6 O)", "moved_from_there_Å": 0.08, "spin_in_s,_p_and_d": {"r²SCAN": "0.003 0.048 0.000", "LAK": "0.003 0.050 0.000", "HSE06": "0.003 0.048 0.000"}, "isotropic_coupling_MHz": {"r²SCAN": -25.8, "LAK": -27.5, "HSE06": -24.8}, "principal_values_MHz": {"r²SCAN": [-16.1, -16.1, -45.4], "LAK": [-17.8, -18.1, -46.6], "HSE06": [-14.9, -15.1, -44.3]}}, {"nucleus": "¹⁷O of atom 92", "neighbours_(and_how_many_O_each_metal_has)": "Ga at 1.84 Å (4 O), Ga at 1.90 Å (5 O), Ga at 2.16 Å (4 O), Ga at 2.25 Å (5 O)", "from_the_defect_Å": 2.34, "in_the_perfect_film": "Ga at 1.87 Å (5 O), Ga at 1.92 Å (5 O), Ga at 2.06 Å (5 O), Ga at 2.14 Å (5 O)", "moved_from_there_Å": 0.43, "spin_in_s,_p_and_d": {"r²SCAN": "0.005 0.043 0.000", "LAK": "0.006 0.048 0.000", "HSE06": "0.006 0.042 0.000"}, "isotropic_coupling_MHz": {"r²SCAN": -49.3, "LAK": -51.4, "HSE06": -49.2}, "principal_values_MHz": {"r²SCAN": [-40.2, -40.5, -67.4], "LAK": [-41.9, -42.1, -70.1], "HSE06": [-40.1, -40.5, -67.1]}}, {"nucleus": "⁶⁹Ga of atom 56", "neighbours": "O at 1.82, 1.86, 1.86 and 1.86 Å; nearest metal In at 3.04 Å", "from_the_defect_Å": 4.83, "in_the_perfect_film": "O at 1.84, 1.85, 1.87 and 1.87 Å; nearest metal In at 3.07 Å", "moved_from_there_Å": 0.13, "spin_in_s,_p_and_d": {"r²SCAN": "0.002 0.003 0.001", "LAK": "0.002 0.003 0.001", "HSE06": "0.002 0.003 0.001"}, "isotropic_coupling_MHz": {"r²SCAN": 48.4, "LAK": 43.8, "HSE06": 41.3}, "principal_values_MHz": {"r²SCAN": [45.9, 46.4, 52.8], "LAK": [41.2, 41.6, 48.6], "HSE06": [38.9, 39.4, 45.7]}}, {"nucleus": "¹¹⁵In of atom 12", "neighbours": "O at 2.09, 2.12, 2.18, 2.19 and 2.26 Å; nearest metal Ga at 3.09 Å", "from_the_defect_Å": 4.0, "in_the_perfect_film": "O at 2.10, 2.14, 2.19, 2.21, 2.26 and 2.59 Å; nearest metal Ga at 3.06 Å", "moved_from_there_Å": 0.13, "spin_in_s,_p_and_d": {"r²SCAN": "0.002 0.000 0.000", "LAK": "0.001 -0.001 0.000", "HSE06": "0.002 0.000 0.000"}, "isotropic_coupling_MHz": {"r²SCAN": 54.6, "LAK": 36.5, "HSE06": 45.6}, "principal_values_MHz": {"r²SCAN": [54.2, 54.5, 55.1], "LAK": [36.1, 36.4, 37.1], "HSE06": [45.1, 45.5, 46.2]}}], "ESR_pattern's_standard_deviation_mT": {"whole": {"r²SCAN": 94.9, "LAK": 88.8, "HSE06": 97.8}, "without_the_nucleus_that_adds_most": {"r²SCAN": 63.7, "LAK": 60.1, "HSE06": 64.5}}, "run_times": ["r²SCAN single point with spin, and hyperfine couplings, in VASP (173 atoms): 2,389 s on 16 vCPUs (AMD EPYC).", "LAK single point with spin, and hyperfine couplings, in VASP (173 atoms): 1,792 s on 16 vCPUs (Intel Xeon).", "HSE06 single point with spin, and hyperfine couplings, in VASP (173 atoms): 2,953 s on 32 vCPUs (AMD EPYC)."]}